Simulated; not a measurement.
{"formula": "ZnInGaSeS3", "space_group": "P1", "property": "large polarons", "method": {"name": "r²SCAN, by Fröhlich's model and Feynman's solution of it, from the band masses, the Born charges and the vibrations at Γ", "program": "dft", "known_error": "In our tests on six simple semiconductors and halides, the electrons' coupling lay within 20% of the value that follows from measurements in five (listed by Devreese, arXiv:cond-mat/0004497) and was half of it in CuCl (whose measured phonon we took from memory), and holes, edges of d or f bands and compounds of Pb, Bi or Po weren't tested."}, "notes": ["Spin–orbit coupling is left out. Where an edge is made of the levels of In or Se, other than s levels, it can change that carrier's mass severalfold, and the other values change with the mass.", "Masses are in electron masses, at the polar phonons' energy from each band edge, and α is the Fröhlich coupling. The model leaves out short-range forces, which can trap a carrier whatever its α.", "The remaining notes are on the crystal's structure and ground state.", "The gap in r²SCAN is typically 20 to 30% too narrow, by our tests."], "values": {"electron_frohlich_coupling": 0.625, "electron_polaron_binding_meV": 21, "electron_polaron_mass_m_e": 0.25, "hole_frohlich_coupling": 1.44, "hole_polaron_binding_meV": 49, "hole_polaron_mass_m_e": 1.3, "mean_longitudinal_polar_phonon_meV": 33}, "structure": {"cell": {"a": 5.581, "b": 5.582, "c": 6.551, "alpha": 114.32, "beta": 114.32, "gamma": 90.82}, "sites": [["Zn", "1a", 0, 0, 0], ["In", "1a", 0.4949, 0.5093, 0.0043], ["Ga", "1a", 0.2546, 0.7648, 0.5099], ["Se", "1a", 0.8902, 0.3761, 0.2872], ["S", "1a", 0.1104, 0.1101, 0.7368], ["S", "1a", 0.367, 0.8976, 0.2684], ["S", "1a", 0.6203, 0.6408, 0.7368]], "relaxed_in": "r²SCAN", "starting_structure": "a calculated one from the Open Quantum Materials Database"}, "ground_state": {"method": "r²SCAN", "program": "dft", "energy_above_hull_meV_per_atom": 12, "magnetic_order": "none"}, "notes_on_the_results": {"notes": ["ε∞ is 5.73 and ε₀ is 9.11, and 1/ε∞ − 1/ε₀, as a mean over directions, is 0.0647. The longitudinal polar modes that screen most lie between 12 and 45 meV. One mean stands for them only roughly.", "Electrons, at Γ: the conductivity mass is 0.22, and α uses ⟨√m⟩² = 0.22. Summed over the polar modes, α is 0.63, and with a mean phonon of 33 meV the length √(ħ/2mω) is 22.9 Å. The polaron is bound by 21.1 meV, and its mass is 0.25.", "Holes, at Γ: the conductivity mass is 0.82, and α uses ⟨√m⟩² = 1.1. Summed over the polar modes, α is 1.44, and with a mean phonon of 33 meV the length √(ħ/2mω) is 10.1 Å. The polaron is bound by 48.5 meV, and its mass is 1.3. With the band's anisotropy, the coupling adds to the polaron's mass, to first order, as α = 2.30 would in a round band. By direction and band, the masses run from about 0.19 to 13 or more, so one mass stands for them only roughly. The band is no ellipsoid, and by a rough estimate its warping could change the polaron's mass by a tenth to a fifth.", "Each band within 0.12 eV of an edge is calculated out to 0.4 Å⁻¹ from it, and interpolated smoothly between the calculated directions. The conductivity mass is from the carriers' mean squared speed in those bands, by Boltzmann's weights. Their kT is set to two fifths of the phonons' energy, so that a parabolic band's current would be carried at that energy.", "For the coupling and the range of masses, a band is taken as a parabola in each direction, which understates α and the polaron's mass where it flattens further out. Where it doesn't reach the phonons' energy, the parabola is fitted where it comes nearest to that, and is rough. In the coupling, a split-off band counts by its Boltzmann factor at 300 K, or is left out if it's over 0.04 eV away and flat in some direction. A polaron's mass is the conductivity mass times the factor that Feynman's whole solution gives for the ellipsoid that best fits its band."]}, "run_times": {"this_property": ["r²SCAN DFPT Γ-point phonons, permittivity and Born charges with their ground state (7 atoms, 100 k-points, further k-points of its own for the field's response): 52 s on 16 vCPUs (AMD EPYC).", "r²SCAN single point with band energies (7 atoms, 4×4×4 k-mesh, bands at 189 k-points): 8 s on 16 vCPUs (AMD EPYC).", "r²SCAN single point with band energies (7 atoms, 4×4×4 k-mesh, bands at 190 k-points): 45 s on 4 vCPUs (Intel Xeon).", "Together these used 19 vCPU-minutes."]}}